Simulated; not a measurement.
{"material": "monolayer MoTe₂ on Mo(100)", "family": "contacts to monolayer semiconductors", "design": {"channel": "MoTe2", "contact": "Mo", "face": "(100)"}, "system": "monolayer MoTe₂ on Mo(100)", "channel": "MoTe₂", "contact": "Mo", "contact_structure": "bcc", "contact_face": "(100)", "method": "One unstrained sheet on a slab of the contact, relaxed in r²SCAN+rVV10 by our DFT code, with 0.1 eV of Gaussian smearing, from a structure that the learned potential PET-MAD had chosen and relaxed. The free sheet's HSE06 band edges, with spin–orbit shifts from r²SCAN in VASP, are placed by the electrostatic potential at the sheet's innermost atoms. The values are the cells' weighted mean.", "check_against_measurements": {"summary": "Against published spectra of 18 monolayers on clean conductors (such as those of Bruix et al.), hole barriers were 0.20 eV off (root mean square, and 0.64 at worst), and the change from one channel to another 0.13 eV off, while three monolayer transistors' electron barriers (Xing et al. and Liu et al.) were 0.16 to 0.63 eV under the calculated ones. The change from one contact to another is much less sure: in those spectra it was 0.23 eV off, no better than predicting no change (0.20), and in devices, mostly of thicker flakes that were calculated as one sheet, it was 0.34 eV off against 0.42, a gain that rests on one laboratory's series, with only 5 of 14 large calculated changes measured at half their size or more. One more measured contact gave no result, as its relaxation didn't settle. A later comparison, with one spectrum each of MoSSe, WSSe, PtTe₂, phosphorene, arsenene and PbI₂ (such as that of Sakano et al.), was worse: their hole barriers were 0.38 eV off (0.73 for phosphorene), and a change of channel 0.41 eV, against 0.73 for predicting none. Beyond those, only the dichalcogenides of Mo and W, PtSe₂, InSe and GaSe were compared. The other properties, the metallic compounds and most of the other contacts weren't.", "properties": {"electron barrier": {"bar": "missed, with an error of 0.23 eV in a change of contact in spectra, against 0.20 for predicting no change, though it met the bar in devices and, over all the spectra, for a change of channel", "least_change_taken_as_resolved": "0.45 eV"}, "hole barrier": {"bar": "missed, with an error of 0.23 eV in a change of contact in spectra, against 0.20 for predicting no change, though it met the bar in devices and, over all the spectra, for a change of channel", "least_change_taken_as_resolved": "0.45 eV"}}, "failed": {"a barrier's change between two contacts, against spectra": "an error in a change of 0.23 eV, against a bar of 0.40 and 0.20 for predicting no change, though it beat that against devices"}}, "limits": "This is an ideal, clean and static contact to an undoped sheet, unlike a metal that is evaporated straight onto one. The free sheet's edges are moved rigidly, which leaves out the contact's screening of the gap and the mixing of their states. Barriers read from transistors can be far lower. Only pure Fe, Co and Ni have spin, and no charge density wave is looked for, though a contact's free top layer can relax into one. The sheet can shift one thin slab's work function by up to about 0.3 eV.", "caution": "Some of these results are doubtful; see the notes after them.", "definitions": "The electron barrier is the sheet's conduction edge less the Fermi level, and the hole barrier the Fermi level less its valence edge. The spacing is between the two facing planes of atoms. The work of separation parts the two without letting either relax.", "free_sheet": {"structure": "2H", "lattice_A": [3.539, 3.539], "ionisation_energy_eV": 5.079, "electron_affinity_eV": 3.703}, "values": {"electron_barrier_eV": 0.92, "hole_barrier_eV": 0.456, "work_function_of_slab_underside_eV": 3.933, "vacuum_level_change_on_adding_sheet_eV": 0.595, "rigid_work_of_separation_J_per_m2": 2.432, "spacing_between_outer_planes_A": 2.167}, "cells": [{"contact_thickness": "6 planes", "contact_strains": [0.0131, -0.0251], "area_A2": 97.61, "weight": 0.5, "values": {"electron_barrier_eV": 0.911, "hole_barrier_eV": 0.464, "work_function_of_slab_underside_eV": 3.912, "vacuum_level_change_on_adding_sheet_eV": 0.606, "rigid_work_of_separation_J_per_m2": 2.428, "spacing_between_outer_planes_A": 2.169}, "largest_force_eV_per_A": 0.028, "structure_from_learned_potential": {"cell_A": [[-0.0, 6.129, 0.0], [-15.925, -3.065, 0.0], [0.0, 0.0, 27.713]], "symbols": ["Mo", "Te", "Te", "Mo", "Te", "Te", "Mo", "Te", "Te", "Mo", "Te", "Te", "Mo", "Te", "Te", "Mo", "Te", "Te", "Mo", "Te", "Te", "Mo", "Te", "Te", "Mo", "Te", "Te", "Mo", "Mo", "Mo", "Mo", "Mo", "Mo", "Mo", "Mo", "Mo", "Mo", "Mo", "Mo", "Mo", "Mo", "Mo", "Mo", "Mo", "Mo", "Mo", "Mo", "Mo", "Mo", "Mo", "Mo", "Mo", "Mo", "Mo", "Mo", "Mo", "Mo", "Mo", "Mo", "Mo", "Mo", "Mo", "Mo", "Mo", "Mo", "Mo", "Mo", "Mo", "Mo", "Mo", "Mo", "Mo", "Mo", "Mo", "Mo", "Mo", "Mo", "Mo", "Mo", "Mo", "Mo", "Mo", "Mo", "Mo", "Mo", "Mo", "Mo"], "positions_A": [[-18.662, 2.494, 18.694], [-18.579, 4.765, 20.35], [-18.655, 4.795, 17.141], [-15.219, 2.827, 18.695], [-15.012, 4.78, 20.528], [-14.973, 4.779, 16.758], [-16.626, 5.89, 18.691], [-16.839, 7.844, 20.524], [-16.87, 7.848, 16.762], [-11.34, 2.907, 18.782], [-11.484, 4.798, 20.653], [-11.377, 4.66, 16.604], [-13.192, 5.564, 18.699], [-13.276, 7.826, 20.36], [-13.2, 7.858, 17.139], [-7.962, 2.93, 18.819], [-7.961, 4.81, 20.713], [-7.961, 4.596, 16.548], [-9.698, 5.529, 18.79], [-9.694, 7.769, 20.519], [-9.651, 7.735, 17.121], [-4.599, 2.921, 18.778], [-4.436, 4.802, 20.66], [-4.546, 4.662, 16.596], [-6.223, 5.524, 18.792], [-6.225, 7.77, 20.519], [-6.275, 7.73, 17.121], [0.058, 0.06, 14.646], [-3.088, 0.007, 14.766], [-6.329, -0.069, 14.813], [-9.597, -0.069, 14.815], [-12.835, 0.004, 14.77], [-0.058, 3.126, 14.648], [-3.191, 3.057, 14.669], [-6.368, 3.048, 14.696], [-9.55, 3.049, 14.696], [-12.73, 3.059, 14.67], [-1.643, 4.613, 13.205], [-4.792, 4.605, 13.232], [-7.962, -1.524, 13.238], [-11.131, -1.525, 13.233], [-14.28, -1.516, 13.205], [-1.541, 1.54, 13.22], [-4.726, 1.529, 13.271], [-7.962, 1.536, 13.272], [-11.198, 1.528, 13.272], [-14.383, 1.539, 13.22], [-3.185, 3.065, 11.581], [-6.37, 3.065, 11.581], [-9.555, 3.065, 11.581], [-12.74, 3.065, 11.581], [0.0, 6.129, 11.581], [-3.185, 0.0, 11.581], [-6.37, 0.0, 11.581], [-9.555, 0.0, 11.581], [-12.74, 0.0, 11.581], [0.0, 3.065, 11.581], [-4.777, 1.532, 10.068], [-7.962, 1.532, 10.068], [-11.147, 1.532, 10.068], [-14.332, 1.532, 10.068], [-1.592, 4.597, 10.068], [-4.777, 4.597, 10.068], [-7.962, 4.597, 10.068], [-11.147, -1.532, 10.068], [-14.332, -1.532, 10.068], [-1.592, 1.532, 10.068], [-6.37, 0.0, 8.371], [-9.555, 0.0, 8.371], [-12.74, 0.0, 8.371], [0.0, 3.065, 8.371], [-3.185, 3.065, 8.371], [-6.37, 3.065, 8.371], [-9.555, 3.065, 8.371], [-12.74, 3.065, 8.371], [0.0, 0.0, 8.371], [-3.185, 0.0, 8.371], [-7.962, 4.597, 7.0], [-11.147, -1.532, 7.0], [-14.332, -1.532, 7.0], [-1.592, 1.532, 7.0], [-4.777, 1.532, 7.0], [-7.962, 1.532, 7.0], [-11.147, 1.532, 7.0], [-14.332, 1.532, 7.0], [-1.592, 4.597, 7.0], [-4.777, 4.597, 7.0]]}, "structure_after_dft": {"cell_A": [[-0.0, 6.129, 0.0], [-15.925, -3.065, 0.0], [0.0, 0.0, 27.713]], "symbols": ["Mo", "Te", "Te", "Mo", "Te", "Te", "Mo", "Te", "Te", "Mo", "Te", "Te", "Mo", "Te", "Te", "Mo", "Te", "Te", "Mo", "Te", "Te", "Mo", "Te", "Te", "Mo", "Te", "Te", "Mo", "Mo", "Mo", "Mo", "Mo", "Mo", "Mo", "Mo", "Mo", "Mo", "Mo", "Mo", "Mo", "Mo", "Mo", "Mo", "Mo", "Mo", "Mo", "Mo", "Mo", "Mo", "Mo", "Mo", "Mo", "Mo", "Mo", "Mo", "Mo", "Mo", "Mo", "Mo", "Mo", "Mo", "Mo", "Mo", "Mo", "Mo", "Mo", "Mo", "Mo", "Mo", "Mo", "Mo", "Mo", "Mo", "Mo", "Mo", "Mo", "Mo", "Mo", "Mo", "Mo", "Mo", "Mo", "Mo", "Mo", "Mo", "Mo", "Mo"], "positions_A": [[-18.673, 2.42, 18.698], [-18.625, 4.702, 20.322], [-18.708, 4.742, 17.099], [-15.176, 2.736, 18.657], [-15.031, 4.709, 20.501], [-14.982, 4.731, 16.786], [-16.669, 5.801, 18.655], [-16.816, 7.773, 20.5], [-16.862, 7.797, 16.788], [-11.329, 2.967, 18.757], [-11.529, 4.754, 20.737], [-11.364, 4.631, 16.546], [-13.173, 5.484, 18.698], [-13.221, 7.766, 20.323], [-13.138, 7.806, 17.1], [-7.962, 2.987, 18.775], [-7.961, 4.844, 20.661], [-7.962, 4.536, 16.493], [-9.858, 5.442, 18.803], [-9.692, 7.742, 20.461], [-9.644, 7.702, 17.113], [-4.593, 2.966, 18.756], [-4.393, 4.754, 20.735], [-4.558, 4.633, 16.548], [-6.065, 5.443, 18.802], [-6.231, 7.743, 20.46], [-6.279, 7.703, 17.112], [0.016, 0.011, 14.633], [-3.148, 0.002, 14.704], [-6.382, -0.062, 14.76], [-9.542, -0.062, 14.76], [-12.778, 0.001, 14.705], [-0.017, 3.076, 14.633], [-3.204, 3.05, 14.62], [-6.367, 3.07, 14.65], [-9.559, 3.071, 14.651], [-12.721, 3.049, 14.62], [-1.642, 4.604, 13.206], [-4.796, 4.6, 13.208], [-7.962, -1.534, 13.21], [-11.129, -1.528, 13.208], [-14.282, -1.525, 13.207], [-1.542, 1.533, 13.209], [-4.726, 1.527, 13.222], [-7.962, 1.531, 13.22], [-11.199, 1.528, 13.222], [-14.383, 1.533, 13.21], [-3.185, 3.065, 11.579], [-6.37, 3.065, 11.579], [-9.555, 3.065, 11.579], [-12.74, 3.065, 11.579], [0.0, 6.129, 11.579], [-3.185, 0.0, 11.579], [-6.37, 0.0, 11.579], [-9.555, 0.0, 11.579], [-12.74, 0.0, 11.579], [0.0, 3.065, 11.579], [-4.777, 1.532, 10.077], [-7.962, 1.532, 10.077], [-11.147, 1.532, 10.077], [-14.332, 1.532, 10.077], [-1.592, 4.597, 10.077], [-4.777, 4.597, 10.077], [-7.962, 4.597, 10.077], [-11.147, -1.532, 10.077], [-14.332, -1.532, 10.077], [-1.592, 1.532, 10.077], [-6.37, 0.0, 8.416], [-9.555, 0.0, 8.416], [-12.74, 0.0, 8.416], [0.0, 3.065, 8.416], [-3.185, 3.065, 8.416], [-6.37, 3.065, 8.416], [-9.555, 3.065, 8.416], [-12.74, 3.065, 8.416], [0.0, 0.0, 8.416], [-3.185, 0.0, 8.416], [-7.962, 4.597, 7.043], [-11.147, -1.532, 7.043], [-14.332, -1.532, 7.043], [-1.592, 1.532, 7.043], [-4.777, 1.532, 7.043], [-7.962, 1.532, 7.043], [-11.147, 1.532, 7.043], [-14.332, 1.532, 7.043], [-1.592, 4.597, 7.043], [-4.777, 4.597, 7.043]]}}, {"contact_thickness": "7 planes", "contact_strains": [0.0131, -0.0251], "area_A2": 97.61, "weight": 0.5, "values": {"electron_barrier_eV": 0.928, "hole_barrier_eV": 0.448, "work_function_of_slab_underside_eV": 3.954, "vacuum_level_change_on_adding_sheet_eV": 0.585, "rigid_work_of_separation_J_per_m2": 2.437, "spacing_between_outer_planes_A": 2.165}, "largest_force_eV_per_A": 0.019, "structure_from_learned_potential": {"cell_A": [[-0.0, 6.129, 0.0], [-15.925, -3.065, 0.0], [0.0, 0.0, 29.309]], "symbols": ["Mo", "Te", "Te", "Mo", "Te", "Te", "Mo", "Te", "Te", "Mo", "Te", "Te", "Mo", "Te", "Te", "Mo", "Te", "Te", "Mo", "Te", "Te", "Mo", "Te", "Te", "Mo", "Te", "Te", "Mo", "Mo", "Mo", "Mo", "Mo", "Mo", "Mo", "Mo", "Mo", "Mo", "Mo", "Mo", "Mo", "Mo", "Mo", "Mo", "Mo", "Mo", "Mo", "Mo", "Mo", "Mo", "Mo", "Mo", "Mo", "Mo", "Mo", "Mo", "Mo", "Mo", "Mo", "Mo", "Mo", "Mo", "Mo", "Mo", "Mo", "Mo", "Mo", "Mo", "Mo", "Mo", "Mo", "Mo", "Mo", "Mo", "Mo", "Mo", "Mo", "Mo", "Mo", "Mo", "Mo", "Mo", "Mo", "Mo", "Mo", "Mo", "Mo", "Mo", "Mo", "Mo", "Mo", "Mo", "Mo", "Mo", "Mo", "Mo", "Mo", "Mo"], "positions_A": [[-30.08, 2.928, 20.368], [-29.911, 4.809, 22.249], [-30.033, 4.657, 18.178], [-26.172, 2.834, 20.272], [-26.391, 4.786, 22.106], [-26.43, 4.791, 18.341], [-28.217, 5.563, 20.28], [-28.129, 7.838, 21.934], [-28.208, 7.866, 18.732], [-22.738, 2.5, 20.286], [-22.828, 4.769, 21.944], [-22.749, 4.798, 18.733], [-24.775, 5.901, 20.275], [-24.562, 7.852, 22.11], [-24.513, 7.851, 18.333], [-19.251, 2.461, 20.387], [-19.246, 4.709, 22.112], [-19.203, 4.666, 18.717], [-20.885, 5.982, 20.373], [-21.039, 7.87, 22.249], [-20.918, 7.717, 18.182], [-15.777, 2.462, 20.386], [-15.78, 4.711, 22.11], [-15.831, 4.666, 18.714], [-17.516, 6.003, 20.41], [-17.513, 7.879, 22.309], [-17.515, 7.658, 18.132], [0.045, -0.068, 16.415], [-3.231, -0.067, 16.416], [-6.486, -0.006, 16.387], [-9.621, 0.065, 16.243], [-12.746, -0.014, 16.266], [0.002, 3.05, 16.296], [-3.186, 3.051, 16.298], [-6.362, 3.05, 16.267], [-9.491, 3.128, 16.24], [-12.626, 3.064, 16.38], [-1.593, 4.608, 14.821], [-4.764, 4.607, 14.817], [-7.911, -1.515, 14.783], [-11.097, -1.526, 14.798], [-14.282, -1.535, 14.852], [-1.592, 1.537, 14.851], [-4.827, 1.529, 14.852], [-8.012, 1.538, 14.8], [-11.198, 1.55, 14.783], [-14.346, 1.543, 14.815], [-3.185, 3.065, 13.195], [-6.37, 3.065, 13.195], [-9.555, 3.065, 13.195], [-12.74, 3.065, 13.195], [0.0, 6.129, 13.195], [-3.185, 0.0, 13.195], [-6.37, 0.0, 13.195], [-9.555, 0.0, 13.195], [-12.74, 0.0, 13.195], [0.0, 3.065, 13.195], [-4.777, 1.532, 11.626], [-7.962, 1.532, 11.626], [-11.147, 1.532, 11.626], [-14.332, 1.532, 11.626], [-1.592, 4.597, 11.626], [-4.777, 4.597, 11.626], [-7.962, 4.597, 11.626], [-11.147, -1.532, 11.626], [-14.332, -1.532, 11.626], [-1.592, 1.532, 11.626], [-6.37, 0.0, 10.049], [-9.555, 0.0, 10.049], [-12.74, 0.0, 10.049], [0.0, 3.065, 10.049], [-3.185, 3.065, 10.049], [-6.37, 3.065, 10.049], [-9.555, 3.065, 10.049], [-12.74, 3.065, 10.049], [0.0, 0.0, 10.049], [-3.185, 0.0, 10.049], [-7.962, 4.597, 8.383], [-11.147, -1.532, 8.383], [-14.332, -1.532, 8.383], [-1.592, 1.532, 8.383], [-4.777, 1.532, 8.383], [-7.962, 1.532, 8.383], [-11.147, 1.532, 8.383], [-14.332, 1.532, 8.383], [-1.592, 4.597, 8.383], [-4.777, 4.597, 8.383], [-9.555, 3.065, 7.0], [-12.74, 3.065, 7.0], [0.0, 6.129, 7.0], [-3.185, 0.0, 7.0], [-6.37, 0.0, 7.0], [-9.555, 0.0, 7.0], [-12.74, 0.0, 7.0], [0.0, 3.065, 7.0], [-3.185, 3.065, 7.0], [-6.37, 3.065, 7.0]]}, "structure_after_dft": {"cell_A": [[-0.0, 6.129, 0.0], [-15.925, -3.065, 0.0], [0.0, 0.0, 29.309]], "symbols": ["Mo", "Te", "Te", "Mo", "Te", "Te", "Mo", "Te", "Te", "Mo", "Te", "Te", "Mo", "Te", "Te", "Mo", "Te", "Te", "Mo", "Te", "Te", "Mo", "Te", "Te", "Mo", "Te", "Te", "Mo", "Mo", "Mo", "Mo", "Mo", "Mo", "Mo", "Mo", "Mo", "Mo", "Mo", "Mo", "Mo", "Mo", "Mo", "Mo", "Mo", "Mo", "Mo", "Mo", "Mo", "Mo", "Mo", "Mo", "Mo", "Mo", "Mo", "Mo", "Mo", "Mo", "Mo", "Mo", "Mo", "Mo", "Mo", "Mo", "Mo", "Mo", "Mo", "Mo", "Mo", "Mo", "Mo", "Mo", "Mo", "Mo", "Mo", "Mo", "Mo", "Mo", "Mo", "Mo", "Mo", "Mo", "Mo", "Mo", "Mo", "Mo", "Mo", "Mo", "Mo", "Mo", "Mo", "Mo", "Mo", "Mo", "Mo", "Mo", "Mo", "Mo"], "positions_A": [[-30.062, 2.953, 20.354], [-29.872, 4.743, 22.333], [-30.031, 4.63, 18.159], [-26.213, 2.73, 20.249], [-26.372, 4.698, 22.097], [-26.433, 4.726, 18.373], [-28.229, 5.478, 20.298], [-28.17, 7.762, 21.92], [-28.252, 7.798, 18.695], [-22.726, 2.412, 20.298], [-22.785, 4.697, 21.921], [-22.703, 4.733, 18.696], [-24.742, 5.796, 20.25], [-24.584, 7.764, 22.097], [-24.521, 7.79, 18.372], [-19.423, 2.385, 20.395], [-19.252, 4.676, 22.063], [-19.204, 4.64, 18.708], [-20.894, 6.02, 20.355], [-21.084, 7.808, 22.334], [-20.925, 7.692, 18.156], [-15.609, 2.386, 20.395], [-15.781, 4.676, 22.064], [-15.829, 4.64, 18.708], [-17.516, 6.032, 20.379], [-17.516, 7.906, 22.246], [-17.516, 7.606, 18.116], [0.008, -0.074, 16.357], [-3.192, -0.074, 16.356], [-6.422, -0.009, 16.311], [-9.579, 0.011, 16.234], [-12.745, -0.011, 16.225], [0.014, 3.085, 16.264], [-3.2, 3.085, 16.264], [-6.365, 3.053, 16.225], [-9.531, 3.076, 16.234], [-12.688, 3.057, 16.31], [-1.593, 4.596, 14.772], [-4.767, 4.601, 14.764], [-7.92, -1.529, 14.764], [-11.106, -1.536, 14.772], [-14.293, -1.536, 14.785], [-1.592, 1.531, 14.79], [-4.816, 1.528, 14.785], [-8.003, 1.529, 14.772], [-11.19, 1.535, 14.764], [-14.343, 1.536, 14.764], [-3.185, 3.065, 13.191], [-6.37, 3.065, 13.191], [-9.555, 3.065, 13.191], [-12.74, 3.065, 13.191], [0.0, 6.129, 13.191], [-3.185, 0.0, 13.191], [-6.37, 0.0, 13.191], [-9.555, 0.0, 13.191], [-12.74, 0.0, 13.191], [0.0, 3.065, 13.191], [-4.777, 1.532, 11.635], [-7.962, 1.532, 11.635], [-11.147, 1.532, 11.635], [-14.332, 1.532, 11.635], [-1.592, 4.597, 11.635], [-4.777, 4.597, 11.635], [-7.962, 4.597, 11.635], [-11.147, -1.532, 11.635], [-14.332, -1.532, 11.635], [-1.592, 1.532, 11.635], [-6.37, 0.0, 10.048], [-9.555, 0.0, 10.048], [-12.74, 0.0, 10.048], [0.0, 3.065, 10.048], [-3.185, 3.065, 10.048], [-6.37, 3.065, 10.048], [-9.555, 3.065, 10.048], [-12.74, 3.065, 10.048], [0.0, 0.0, 10.048], [-3.185, 0.0, 10.048], [-7.962, 4.597, 8.439], [-11.147, -1.532, 8.439], [-14.332, -1.532, 8.439], [-1.592, 1.532, 8.439], [-4.777, 1.532, 8.439], [-7.962, 1.532, 8.439], [-11.147, 1.532, 8.439], [-14.332, 1.532, 8.439], [-1.592, 4.597, 8.439], [-4.777, 4.597, 8.439], [-9.555, 3.065, 7.047], [-12.74, 3.065, 7.047], [0.0, 6.129, 7.047], [-3.185, 0.0, 7.047], [-6.37, 0.0, 7.047], [-9.555, 0.0, 7.047], [-12.74, 0.0, 7.047], [0.0, 3.065, 7.047], [-3.185, 3.065, 7.047], [-6.37, 3.065, 7.047]]}}], "notes_on_the_results": {"notes": ["in the first cell, the atoms of the sheet's lowest plane lie from 1.82 to 2.44 Å over the contact's top plane, and the barriers are means over places that differ by up to 0.27 eV", "in the second cell, the atoms of the sheet's lowest plane lie from 1.84 to 2.43 Å over the contact's top plane, and the barriers are means over places that differ by up to 0.26 eV", "a bond in the sheet has changed by over 10%, so the barriers only say where the free sheet's edges would lie"]}, "run_times": ["starting structure from the learned potential PET-MAD, 2 runs (87 to 97 atoms): 69 to 72 s each on 16 vCPUs (AMD EPYC).", "r²SCAN+rVV10 relaxation in our DFT code (87 atoms): 966 s on 16 vCPUs (AMD EPYC).", "r²SCAN+rVV10 single point in our DFT code, 2 runs (87 to 97 atoms): 126 to 195 s each on 60 vCPUs (AMD EPYC).", "r²SCAN+rVV10 single points on the whole and its two parts in our DFT code (87 atoms): 198 s on 16 vCPUs (AMD EPYC).", "r²SCAN+rVV10 relaxation in our DFT code (97 atoms): 602 s on 60 vCPUs (AMD EPYC).", "r²SCAN+rVV10 single points on the whole and its two parts in our DFT code (97 atoms): 361 s on 60 vCPUs (AMD EPYC)."]}